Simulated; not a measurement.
{"formula": "K2Zn(CN)4", "space_group": "Fd-3m", "property": "relaxed structure and ground state", "method": {"name": "MS2", "program": "VASP 6.6.1", "in_general": "The crystal is relaxed with density functional theory in VASP, a plane-wave PAW code, using MS2, a meta-GGA functional, with spin. DFT starts from a learned potential's guess (PET-MAD or PET-OMat) where that lies near the starting structure, and from the starting structure too where the guess goes far. A few collinear magnetic orders are tried wherever a moment survives, and the relaxation keeps the starting symmetry unless such an order lowers it. All this is at 0 K, for perfectly ordered crystals, without zero-point energy, spin–orbit coupling, a Hubbard U or long-range dispersion forces. VASP gives the energies, forces and stresses, and our own optimiser moves the atoms and the cell, with the stress corrected for the finite cutoff. In our tests, runs on one structure settled in states up to 0.17 eV per atom apart, and volumes were up to 8% too small."}, "structure": {"origin_choice": 2, "cell": {"a": 12.546}, "sites": [["K", "16c", 0, 0, 0], ["Zn", "8b", 0.375, 0.375, 0.375], ["C", "32e", 0.2829, 0.2829, 0.2829], ["N", "32e", 0.2294, 0.2294, 0.2294]], "relaxed_in": "MS2", "starting_structure": "a calculated one from the Materials Project", "before_relaxation": {"space_group": "Fd-3m", "origin_choice": 2, "cell": {"a": 12.698}, "sites": [["K", "16c", 0, 0, 0], ["Zn", "8b", 0.375, 0.375, 0.375], ["C", "32e", 0.2835, 0.2835, 0.2835], ["N", "32e", 0.2301, 0.2301, 0.2301]]}}, "values": {"volume_Å3_per_atom": 22.44, "density_g_per_cm3": 1.67, "formation_energy_eV_per_atom": -0.118, "band_gap_eV": 6.61, "least_direct_gap_eV": 6.68, "magnetic_order": "none"}, "notes_on_the_results": {"notes": ["Relaxed K₂Zn(CN)₄: space group Fd-3m, 22 atoms in the primitive cell, 22.44 Å³ per atom, 1.67 g/cm³", "Neighbours: K has 6 N at 2.90 Å [KN₆ octahedron, angles 79 to 101°]. Zn has 4 C at 2.00 Å [ZnC₄ tetrahedron]. C has 1 N at 1.16 Å and 1 Zn at 2.00 Å (N–C–Zn 180°). N has 1 C at 1.16 Å and 3 K at 2.90 Å.", "Formation energy: −0.118 eV per atom, from bcc K (space group Im-3m), hcp Zn (space group P6_3/mmc), graphite (space group P6_3/mmc) and N₂ molecules.", "Magnetism: no moments survive from a start with parallel spins.", "Band gap (MS2): 6.61 eV, indirect, from X to Γ. The least direct gap is 6.68 eV, at X."]}, "run_times": {"this_calculation": ["The learned potential PET-MAD, first guess at the structure, which DFT may not use (22 atoms): 9 s on 4 vCPUs (AMD EPYC).", "VASP, MS2 single point (22 atoms, 2×2×2 k-mesh, spin-polarised, light settings): 7.2 min on 4 vCPUs (Intel Xeon).", "VASP, MS2 single point (22 atoms, 4×4×4 k-mesh): 5.3 min on 16 vCPUs (Intel Xeon).", "The learned potential PET-OMat, finite-difference Hessian to precondition DFT's relaxation (22 atoms): 10 s on 4 vCPUs (AMD EPYC).", "VASP, MS2 relaxation (22 atoms, 2×2×2 k-mesh, 3 steps): 8.8 min on 16 vCPUs (AMD EPYC).", "VASP, MS2 single point with band energies (22 atoms, 3×3×3 k-mesh, bands at 51 k-points): 20 min on 16 vCPUs (AMD EPYC).", "Together these used 9.7 vCPU-hours."]}}